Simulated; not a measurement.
{"formula": "Sr2LaPd9", "space_group": "P6_3/mmc", "property": "orbital make-up of the electronic states", "method": {"name": "r²SCAN, with Löwdin's projections of the states", "program": "our DFT code", "known_error": "In our tests on 61 crystals, our DFT code and VASP agreed within 0.05 eV on a centre and 1 point on a share nine times in ten, but another choice of orbitals often changes a share by 10 to 60% of itself, and typically moves a centre by 0.1 eV, or by 0.3 for an early metal's d and 0.7 for a metal's p."}, "notes": ["Our DFT code projects the states on free atoms' orbitals, made orthogonal by Löwdin's method, and our own script averages over energy, so counts and shares are approximate.", "A shell's centre is the mean energy of the middle 80% of its filled states, over all its element's atoms, and its marks are the means around their 10% and 90% points. Its count includes its share of the bonds, so a formally empty shell has one too.", "Energies are from the Fermi level, and states are counted down to −12 eV, or −17 for La 5d. A shell may have gaps between its marks, so its centre is a mean and needn't be a level. Weight in a distant band can pull a mark far out, and the centre too.", "Densities of states are of both spins, and are converged to about 5%, except beside narrow peaks and in dips. Those at the Fermi level are averaged over about 0.1 eV, so beside a steep edge they take in its tail.", "The rest of the states lies in shells that aren't named, such as most elements' outer s, or in no orbital, as between the atoms. Most metals' empty p shells aren't projected on, so their neighbours' counts and shares take in part of that weight.", "The empty d shell of Sr is projected on for the shares, and not for the counts.", "The d shells of Sr and La are wide enough to take in part of the neighbours' states, so their weight in the filled states and at the Fermi level can be too high.", "The f shell of La is empty in the free atom, so its count is mixed in from other states, and its weight in the filled states and at the Fermi level depends much on the projection."], "values": {"filled_shells": {"La 5d": {"electrons_per_atom": 1.8, "centre_eV": -2.67, "lower_mark_eV": -4.3, "upper_mark_eV": -0.7}, "La 4f": {"electrons_per_atom": 0.2, "centre_eV": -2.02, "lower_mark_eV": -3.8, "upper_mark_eV": -0.6}, "Pd 4d": {"electrons_per_atom": 9.4, "centre_eV": -2.54, "lower_mark_eV": -4.1, "upper_mark_eV": -0.9}}, "states_at_the_fermi_level_per_eV_per_atom": 0.53, "mean_states_per_eV_per_atom_in_ranges_from_the_fermi_level": {"−1.5 to 0 eV": 1.19, "−0.3 to 0 eV": 0.67, "0 to 0.3 eV": 0.39, "0 to 1.5 eV": 0.38}, "shares_at_the_fermi_level_percent": {"Pd 4d": 79, "La 5d": 4, "Sr 4d": 4, "the rest": 12}, "states_at_the_fermi_level_per_eV_per_atom_of_its_element": {"Sr 4d": 0.12, "La 5d": 0.27, "La 4f": 0.026, "Pd 4d": 0.56}}, "structure": {"cell": {"a": 5.424, "c": 18.131}, "sites": [["Sr", "4f", "1/3", "2/3", 0.0393], ["La", "2c", "1/3", "2/3", 0.25], ["Pd", "2a", 0, 0, 0], ["Pd", "2b", 0, 0, 0.25], ["Pd", "2d", "1/3", "2/3", 0.75], ["Pd", "12k", 0.1673, 0.3346, 0.6258]], "relaxed_in": "r²SCAN", "starting_structure": "a calculated one from the Alexandria database"}, "ground_state": {"method": "r²SCAN", "program": "our DFT code", "energy_above_hull_meV_per_atom": 4, "magnetic_order": "none"}, "notes_on_the_results": {"notes": ["Within 1.5 eV of the Fermi level the density of states, per eV and atom and averaged over about 0.1 eV, is highest (2.53) at the lower end of that range. Within 1.5 eV of the Fermi level it is lowest (0.28) at +0.40 eV."]}, "run_times": {"this_property": ["Our DFT code, r²SCAN single point with density of states, 2 runs (24 atoms, 192 k-points, 784-point k-mesh for the density of states): 42 s to 2.0 min each on 16 vCPUs.", "Of these, the runs added for the analysis of the shells (methods run: r²SCAN) used 32 vCPU-minutes.", "Of these, the runs added for the analysis of the Fermi level (methods run: r²SCAN) used 11 vCPU-minutes.", "A calculation may also rest on runs that weren't added for it."]}}